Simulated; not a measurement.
{"formula": "Zn4OS3", "space_group": "P-43m", "property": "relaxed structure and formation energy", "method": {"name": "r²SCAN", "program": "dft", "known_error": "On compounds other than oxides and halides in our tests, it missed measured formation enthalpies by 0.06 eV per atom and volumes by 1.6% on average. Its competing phases and elements may have used one too. Put on one zero, their energies agreed within 0.13 meV per atom in nine of ten, but about one magnetic run in fifty ended in another state."}, "notes": ["A learned potential took the relaxation's first steps, and DFT finished it. No distortion of lower symmetry was looked for, except any that an order of spins or orbitals brings, so the crystal may be unstable against one.", "The hull is built from a list of measured and predicted phases of these elements, in the same method. Most of those were relaxed by a learned potential and then loosely by DFT, which in a few left the potential's cell as it was.", "The formation energy is relative to hcp Zn, O₂ molecules and orthorhombic S₈.", "Our list of phases has no other structure of this formula, so none was compared.", "The gap of an oxide of Zn, Cd, In or tetravalent Sn in r²SCAN is often half the real one."], "values": {"formation_energy_eV_per_atom": -1.066, "energy_above_hull_meV_per_atom": 79, "cohesive_energy_eV_per_atom": 3.27, "band_gap_eV": 1.54, "gap_is_direct": true, "least_direct_gap_eV": 1.54, "density_g_per_cm3": 4.47, "volume_Å3_per_atom": 17.35, "magnetic_order": "none", "dimensions_of_bonding": 3, "is_polar": false, "nearest_neighbours_Å": {"Zn–O": 2.04, "Zn–S": 2.32}, "neighbours": {"Zn": "1 O at 2.04 Å and 3 S at 2.32 Å [ZnOS₃ tetrahedron, angles 104 to 114°]", "O": "4 Zn at 2.04 Å", "S": "4 Zn at 2.32 Å"}, "shortest_distances_of_other_pairs_Å": {"Zn–Zn": 3.33}, "lowest_mixture_of_other_formulas": [{"formula": "ZnS", "space_group": "F-43m", "share_of_atoms": 0.75, "formation_energy_eV_per_atom": -0.982, "structure_is_from": "the Materials Project"}, {"formula": "ZnO", "space_group": "P6_3mc", "share_of_atoms": 0.25, "formation_energy_eV_per_atom": -1.636, "structure_is_from": "the Materials Project"}], "energy_above_that_mixture_meV_per_atom": 79}, "structure": {"cell": {"a": 5.178}, "sites": [["Zn", "4e", 0.2276, 0.2276, 0.2276], ["O", "1a", 0, 0, 0], ["S", "3c", 0, 0.5, 0.5]], "relaxed_in": "r²SCAN", "before_relaxation": {"source": "a calculated one from the Open Quantum Materials Database", "space_group": "P-43m", "cell": {"a": 5.222}, "sites": [["Zn", "4e", 0.2283, 0.2283, 0.2283], ["O", "1a", 0, 0, 0], ["S", "3c", 0, 0.5, 0.5]]}}, "notes_on_the_results": {"notes": ["Through its 1 O and 3 S, Zn shares corners with 12 Zn (Zn–O/S–Zn 105 to 119°).", "No moments survive from a start with parallel spins.", "The band gap is direct, at Γ."]}, "run_times": {"relaxation_and_ground_state": ["The learned potential PET-MAD, first guess at the structure, which DFT may not use (8 atoms): 12 s on 4 vCPUs (AMD EPYC).", "r²SCAN single point, 2 runs (8 atoms): 6 s (5×5×5 k-mesh, spin-polarised) and 22 s (7×7×7 k-mesh) on 4 vCPUs.", "r²SCAN relaxation (8 atoms, 5×5×5 k-mesh, 4 steps): 5 s on 4 vCPUs (AMD EPYC 9R45).", "r²SCAN single point with band energies, 2 runs (8 atoms, 5×5×5 k-mesh): 6 s (bands at 2 k-points) and 7 s (bands at 36 k-points) on 4 vCPUs (AMD EPYC).", "Together these used 3.9 vCPU-minutes."]}}